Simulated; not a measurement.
{"formula": "LiMn(SO4)(OH)", "space_group": "P2_1/c", "property": "refractive index and optical absorption", "method": {"name": "r²SCAN+U by independent particles, moved to HSE06's gap, without excitons, local fields, phonons or spin–orbit coupling", "program": "dft", "known_error": "We have no test on magnets, and in our tests on 54 other crystals with direct gaps over 1.2 eV, it missed the refractive index measured below the gap by 3% on average."}, "notes": ["In a magnet one shift for all transitions is crude, and those within an ion's own shell, which colour many such crystals, are missing.", "The onsets share the error of HSE06's gap. We have no test on such salts of divalent manganese, and in our tests on ten ionic halides without moments, to which it gave 4 to 6 eV, HSE06 was 1.1 to 2.6 eV narrower than the measured band gap.", "The remaining notes are on the crystal's structure and ground state.", "In our tests on oxides of divalent Mn or Ni, the gap in r²SCAN with a U was mostly too narrow, by up to 1.8 eV.", "r²SCAN+U can choose the wrong magnetic order, or give one to a crystal that really has none."], "values": {"refractive_index_at_long_wavelengths": 1.63, "electronic_permittivity": 2.65, "refractive_index_at_589_nm": 1.64, "refractive_index_at_589_nm_by_polarisation": {"at 15° from c": 1.63, "along b": 1.65, "at 35° from a": 1.65}, "birefringence_at_long_wavelengths": 0.016, "birefringence_at_589_nm": 0.015, "abbe_number": 68, "onset_of_direct_absorption_at_1_per_μm_eV": 5.84, "onset_above_band_gap_eV": 0.54, "onset_of_direct_absorption_at_10_per_μm_eV": 8.11, "direct_absorption_at_589_nm_per_μm": 0, "efficiency_of_an_ideal_solar_cell_0.5_μm_thick_by_direct_absorption_percent": 0.0}, "structure": {"cell": {"a": 9.669, "b": 5.541, "c": 7.576, "beta": 109.87}, "sites": [["Li", "4e", 0.078, 0.0644, 0.3154], ["Mn", "4e", 0.4392, 0.2327, 0.371], ["H", "4e", 0.3249, 0.5039, 0.0927], ["S", "4e", 0.2055, 0.5643, 0.5094], ["O", "4e", 0.0961, 0.0831, 0.8662], ["O", "4e", 0.1522, 0.6866, 0.0057], ["O", "4e", 0.2324, 0.0429, 0.1979], ["O", "4e", 0.3471, 0.5627, 0.4703], ["O", "4e", 0.4218, 0.0691, 0.6241]], "relaxed_in": "r²SCAN+U (U = 1.7 eV on Mn)", "starting_structure": "a measured one from the Crystallography Open Database"}, "ground_state": {"method": "r²SCAN+U", "program": "dft", "energy_above_hull_meV_per_atom": 0, "magnetic_order": "antiferromagnetic"}, "notes_on_the_results": {"notes": ["Every transition is moved up by 1.10 eV, which makes the least direct gap 5.41 eV, as in HSE06. The band gap in HSE06 is 5.30 eV, and without phonons nothing is absorbed between the two.", "The transition across r²SCAN+U's least direct gap, at Γ, is forbidden or nearly so: its Kane energy 2|p|²/m is under 0.01 eV. The first transition at that point whose mean Kane energy is 1 eV or more lies 2.92 eV higher.", "Direct absorption that is under 1 per μm, but can still matter in a thick piece, begins at the least direct gap of 5.41 eV.", "Some polarisation reaches 1 per μm at 5.82 eV, and at 6.23 eV all of them do, a spread of 0.41 eV. The first polarisation lies along b and the last nearly perpendicular to the bc plane, 90° apart. In between, the strongest absorption falls back to 0.57 per μm, at 5.96 eV.", "Up to 12 eV, the mean ε₂, smoothed, has a peak of 1.9 at 9.4 eV."]}, "run_times": {"this_property": ["HSE06 single point with band energies (36 atoms, 18 k-points, bands at 7 k-points, spin-polarised): 96 s on 16 vCPUs (AMD EPYC).", "r²SCAN+U single point with independent-particle optics, 2 runs (36 atoms, 100 k-points, spin-polarised): 85 s (1 k-point for the optics, 76 empty bands) and 22 min (111 empty bands) on 16 vCPUs (AMD EPYC).", "Together these used 6.7 vCPU-hours."]}}